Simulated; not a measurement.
{"formula": "C26H36N2O10Zn", "space_group": "C2", "property": "orbital make-up of the electronic states", "method": {"name": "r²SCAN+rVV10, with Löwdin's projections of the states", "program": "our DFT code", "known_error": "In our tests on 61 crystals, our DFT code and VASP agreed within 0.05 eV on a centre and 1 point on a share nine times in ten, but another choice of orbitals often changes a share by 10 to 60% of itself, and typically moves a centre by 0.1 eV, or by 0.3 for an early metal's d and 0.7 for a metal's p."}, "notes": ["Our DFT code projects the states on free atoms' orbitals, made orthogonal by Löwdin's method, and our own script averages over energy, so counts and shares are approximate.", "A shell's centre is the mean energy of the middle 80% of its filled states, over all its element's atoms, and its marks are the means around their 10% and 90% points. Its count includes its share of the bonds, so a formally empty shell has one too.", "In our tests against measurement (in arXiv:1505.05245 and arXiv:2007.11150), r²SCAN put the d states of Zn and Cd 1.6 to 3.2 eV too high.", "Energies are from the valence-band top, and states are counted down to −12 eV, or −17 for Zn 3d. A shell may have gaps between its marks, so its centre is a mean and needn't be a level. Weight in a distant band can pull a mark far out, and the centre too.", "The shares of the highest filled and the lowest empty state are means over any states that are degenerate with them. Those within 0.3 eV can differ, since a flatter band nearby can outweigh that state.", "The rest of the states lies in shells that aren't named, such as most elements' outer s, or in no orbital, as between the atoms. Most metals' empty p shells aren't projected on, so their neighbours' counts and shares take in part of that weight.", "The remaining notes are on the crystal's structure and ground state.", "In a crystal of molecules, the gap in r²SCAN+rVV10 was typically 35 to 45% narrower than by G₀W₀ in our tests."], "caution": "Some of these results are doubtful; see the notes after them.", "values": {"filled_shells": {"N 2p": {"electrons_per_atom": 3.8, "centre_eV": -3.98, "lower_mark_eV": -8.6, "upper_mark_eV": -0.1}, "H 1s": {"electrons_per_atom": 0.7, "centre_eV": -5.03, "lower_mark_eV": -10.0, "upper_mark_eV": -1.9}, "Zn 3d": {"electrons_per_atom": 9.9, "centre_eV": -4.02, "lower_mark_eV": -5.7, "upper_mark_eV": -2.2}, "C 2p": {"electrons_per_atom": 2.8, "centre_eV": -4.2, "lower_mark_eV": -8.6, "upper_mark_eV": -0.8}, "O 2p": {"electrons_per_atom": 4.8, "centre_eV": -3.54, "lower_mark_eV": -7.9, "upper_mark_eV": -0.5}}, "shares_within_0.3_eV_of_the_valence_band_top_percent": {"C 2p": 42, "O 2p": 33, "N 2p": 17, "H 1s": 5, "Zn 3d": 1, "the rest": 3}, "shares_within_0.3_eV_of_the_conduction_band_bottom_percent": {"C 2p": 77, "O 2p": 15, "H 1s": 2, "N 2p": 1, "the rest": 5}, "shares_of_the_highest_filled_state_percent": {"N 2p": 32, "O 2p": 29, "C 2p": 26, "H 1s": 8, "the rest": 5}, "shares_of_the_lowest_empty_state_percent": {"C 2p": 76, "O 2p": 15, "H 1s": 2, "N 2p": 1, "the rest": 6}}, "structure": {"cell": {"a": 20.896, "b": 6.318, "c": 10.561, "beta": 104.51}, "sites": [["N", "4c", 0.2046, 0.0249, 0.3275], ["H", "4c", 0.024, 0.4029, 0.1353], ["H", "4c", 0.0388, 0.3409, 0.3788], ["H", "4c", 0.0579, 0.3031, 0.5499], ["H", "4c", 0.0506, 0.9315, 0.3705], ["H", "4c", 0.085, 0.5563, 0.1998], ["H", "4c", 0.068, 0.4715, 0.7921], ["H", "4c", 0.1028, 0.4885, 0.483], ["H", "4c", 0.074, 0.9277, 0.5438], ["H", "4c", 0.1115, 0.1763, 0.2488], ["H", "4c", 0.1253, 0.81, 0.4543], ["H", "4c", 0.1693, 0.1626, 0.5439], ["H", "4c", 0.1677, 0.6466, 0.758], ["H", "4c", 0.1972, 0.8841, 0.3678], ["H", "4c", 0.163, 0.9057, 0.1363], ["H", "4c", 0.1804, 0.91, 0.919], ["H", "4c", 0.2056, 0.1475, 0.1455], ["H", "4c", 0.2185, 0.5889, 0.1098], ["H", "4c", 0.2427, 0.7114, 0.614], ["Zn", "2a", 0, 0.7597, 0], ["C", "4c", 0.0584, 0.0718, 0.884], ["C", "4c", 0.0791, 0.3341, 0.4676], ["C", "4c", 0.0926, 0.9434, 0.4563], ["C", "4c", 0.1144, 0.3858, 0.8113], ["C", "4c", 0.1177, 0.1779, 0.8574], ["C", "4c", 0.1271, 0.1566, 0.4582], ["C", "4c", 0.1536, 0.1815, 0.3349], ["C", "4c", 0.1707, 0.4842, 0.7926], ["C", "4c", 0.189, 0.3937, 0.3401], ["C", "4c", 0.178, 0.0709, 0.883], ["C", "4c", 0.2069, -0.0092, 0.1907], ["C", "4c", 0.2314, 0.3788, 0.8211], ["C", "4c", 0.2344, 0.1709, 0.8663], ["O", "4c", 0.0032, 0.159, 0.8561], ["O", "4c", 0.0446, 0.5426, 0.1288], ["O", "4c", 0.069, 0.8878, 0.9368], ["O", "4c", 0.1618, 0.5649, 0.311], ["O", "4c", 0.2533, 0.3749, 0.3832]], "relaxed_in": "r²SCAN+rVV10", "starting_structure": "a measured one from the Crystallography Open Database"}, "ground_state": {"method": "r²SCAN+rVV10", "program": "our DFT code", "energy_above_hull_meV_per_atom": 132, "magnetic_order": "none"}, "notes_on_the_results": {"notes": ["What a shell has below the lowest energy that is counted, as in the 2s bands of N, O and F, is left out, so its count can be short. That limit may run through a band here, so the marks and centres of H 1s may depend on it.", "The remaining notes are on the crystal's structure and ground state.", "The crystal's relaxation moved far from the starting structure.", "Its cell's b ends 7% longer than in the measured structure from which it began, which is beyond the usual error."]}, "run_times": {"this_property": ["Our DFT code, r²SCAN+rVV10 single point with density of states (75 atoms, 48 k-points, 486-point k-mesh for the density of states): 6.2 min on 16 vCPUs (AMD EPYC)."]}}